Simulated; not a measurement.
{"formula": "Ti2O3", "space_group": "Immm", "property": "electric field gradients and quadrupole couplings", "method": {"name": "r²SCAN+U (U = 1.4 eV on Ti)", "program": "dft", "known_error": "In our tests on 74 crystals, none a known magnet or with a U, 83 quadrupole couplings lay typically 10% from the measured ones, but small ones can be far off, and in four salts with nearly degenerate d orbitals Fe's Mössbauer splittings were mostly 1.6 to 3 times too large."}, "notes": ["The gradients are for atoms at rest. Vzz is the tensor's principal value of largest size. A coupling is the size of eQVzz/h, for the isotope's tabulated quadrupole moment Q (Stone, IAEA, INDC(NDS)-0833, 2021). A site's number counts its element's sites in the structure's order.", "The gradients are those of the magnetic state, whose order, uneven filling of the orbitals or slight distortion can give a site a gradient or an asymmetry that the structure's symmetry forbids. Where it makes a site's atoms differ, the largest is given. An NQR line leaves out the hyperfine field of that order, which would split it.", "The remaining notes are on the crystal's structure and ground state.", "r²SCAN+U can choose the wrong magnetic order, or give one to a crystal that really has none.", "A U can give moments to a compound with one d electron that really has none, as it does the metal SrVO₃, and VO₂, whose ions really pair."], "caution": "The crystal's structure or ground state is in some doubt; see the notes after the results.", "values": {"sites": {"Ti": {"Vzz_1e21_V_per_m2": 4.42, "asymmetry": 0.26, "Vzz_axis": "along b", "isotope": "49Ti", "quadrupole_coupling_size_MHz": 26.4, "highest_NQR_line_MHz": 5.62}, "O1": {"Vzz_1e21_V_per_m2": 1.11, "asymmetry": 0.55, "isotope": "17O", "quadrupole_coupling_size_MHz": 0.688, "highest_NQR_line_MHz": 0.196}, "O2": {"Vzz_1e21_V_per_m2": 1.02, "asymmetry": 0.17, "isotope": "17O", "quadrupole_coupling_size_MHz": 0.632, "highest_NQR_line_MHz": 0.189}}}, "structure": {"cell": {"a": 3.062, "b": 3.835, "c": 9.599}, "sites": [["Ti", "4i", 0, 0, 0.147], ["O", "2b", 0, 0.5, 0.5], ["O", "4j", 0.5, 0, 0.3042]], "relaxed_in": "r²SCAN+U (U = 1.4 eV on Ti)", "starting_structure": "a calculated one from the Open Quantum Materials Database"}, "ground_state": {"method": "r²SCAN+U", "program": "dft", "energy_above_hull_meV_per_atom": 0, "magnetic_order": "antiferromagnetic"}, "notes_on_the_results": {"notes": ["The remaining notes are on the crystal's structure and ground state.", "The electrons with a U may settle in several states, and this is the lowest that a search found in this cell."]}, "run_times": {"this_property": ["r²SCAN+U single point with electric field gradients (20 atoms, 168 k-points, spin-polarised): 19 s on 16 vCPUs (AMD EPYC)."]}}